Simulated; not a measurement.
{"material": "amorphous SiO₂/largely crystalline HfO₂ with an oxide layer of 50% Lu and 50% Yb", "family": "dipole layers between amorphous silica and largely crystalline hafnia", "design": {"dopant": "Lu", "codopant": "Yb", "share": 50}, "added_cations_1e14_per_cm2": {"Lu": 3.63, "Yb": 3.63}, "method": "Learned potentials made this structure. NEP89 quenched the two films, and PET-MAD relaxed them, and then, with every mass set to 25 u, melted the middle of the stack at 5000 K, held it at 3200 K for 4.5 ps, cooled it to 1400 K in 9 ps and then to 100 K, and relaxed it. r²SCAN in VASP at 420 eV (PAW, Γ point, dipole correction) then relaxed it for up to 12 steps, towards 0.12 eV/Å. Atoms tagged 0 stayed where the potentials put them, and those tagged 2 moved as one body. A threshold shift is the vacuum step of a blank, which is the same stack with a layer of HfO₂, less this stack's. The learned potential is poor for open 4f shells, so it melted Lu in place of Yb, and only the DFT relaxation tells the two apart. There Yb is trivalent, with its 4f electrons held in the core, so their levels are left out of the gap. Our DFT code has no PAW file of Eu, Gd or Yb with 4f in the core, so VASP calculated these cells. The undoped ones are our DFT code's.", "check_against_measurements": "This method missed its check: for six elements, differences between mean shifts were 0.32 V off, where 0.25 was allowed and predicting no change gives 0.44. That supports a large change's direction, and not its size. The other quantities are unchecked. No measured shift was compared for Lu. No measured shift was compared for Yb.", "limits": "There is no silicon channel, gate metal or fixed charge, and the layer was put at the interface by hand. The potentials have no explicit long-range electrostatics. PET-MAD's energies favour large dipoles more than r²SCAN's do, so it probably exaggerates differences between layers. The slab's free faces can set its gap. The melt's height is fixed by an assumed volume for each oxide, which the added thickness mostly repeats.", "note": "This is one small glass. Its step scatters from glass to glass by 0.6 to 1.2 V, depending on the layer, so only the mean of many is a prediction. A state's shares are of its weight inside VASP's PAW spheres, and another division would give other shares.", "zero_of_the_shifts": "The blank only adds HfO₂ to HfO₂, which should shift nothing, yet its vacuum step lies 0.26 ± 0.05 V from that of the stack with no layer, for an unknown cause. So the zero of these shifts is unsure by about that much, and those from the blank were mostly more negative than the measured ones.", "threshold_shift_of_all_cells_V": {"mean": -0.288, "standard_error": 0.083, "cells": 128, "mean_from_the_stack_with_no_layer": -0.023}, "r2SCAN": {"vacuum_step_hafnia_less_silica_eV": -0.09, "slab_gap_eV": 3.758, "highest_filled_state_shares": {"Si": 0.0, "O": 0.88, "Hf": 0.02, "Lu": 0.04, "Yb": 0.06}, "lowest_empty_state_shares": {"Si": 0.41, "O": 0.57, "Hf": 0.0, "Lu": 0.02, "Yb": 0.0}, "threshold_shift_V": -1.704, "largest_force_left_eV_per_angstrom": 0.825, "dopants": {"Lu": {"effective_coordination_number": 4.7, "oxygen_bond_angstrom": 2.152, "share_of_its_oxygens_on_Si": 0.39, "share_of_its_oxygens_on_Hf": 0.67}, "Yb": {"effective_coordination_number": 4.49, "oxygen_bond_angstrom": 2.184, "share_of_its_oxygens_on_Si": 0.19, "share_of_its_oxygens_on_Hf": 0.75}}, "Si_O_Si_bridges": 41, "oxygens_on_one_Si": 13, "O_O_bonds": 0}, "structure_from_the_learned_potentials": {"cell_angstrom": [10.5, 10.5, 29.0], "elements": "Si O O Si O O Si O O O O O O O O O O O Si Si O Si O O O O Si Si O O Si O O Si Si O Si O Si Si O O O O Si Si O O O O O O O Si Si O O O Si Si Si O O Si O O O Si O O O Si O O O O Hf O O O O Hf O O O O Hf O O O O O O Hf O Hf O O Hf O O O O Hf Hf Hf Hf Hf O Hf Hf Hf Hf O Hf Hf Hf O Hf O O O O Hf O Hf O O O O O O O O O O Hf O O Hf O Hf O O O Lu O O Yb O Yb Yb Yb O O O Lu O Lu Lu O O O O", "tags": "00100110100011011001000010011011101100100111100001101101110010010111010111121121111211222212122221221222112121112122112211122111221212221122211211111111111111111111", "positions_angstrom": [[9.808, 4.388, 6.014], [6.827, 3.411, 7.808], [9.073, 7.173, 12.608], [0.954, 9.727, 6.461], [6.502, 7.398, 5.466], [6.531, 4.661, 10.146], [2.941, 4.445, 9.108], [2.878, 5.903, 8.37], [8.439, 7.363, 9.803], [0.759, 0.532, 5.476], [5.803, 4.938, 6.017], [9.678, 7.114, 7.469], [2.839, 7.622, 16.238], [10.033, 2.24, 14.75], [9.866, 4.404, 7.629], [2.939, 8.268, 9.286], [2.21, 9.934, 11.141], [4.779, 7.23, 7.303], [6.358, 0.833, 6.45], [8.786, 0.418, 11.171], [8.28, 4.0, 5.62], [10.03, 7.358, 5.906], [0.396, 3.266, 5.521], [7.738, 0.859, 7.348], [6.099, 7.485, 12.144], [0.888, 8.255, 5.78], [6.811, 3.658, 6.211], [10.217, 8.244, 12.194], [4.574, 0.498, 11.386], [4.859, 0.7, 7.166], [10.489, 3.426, 8.682], [3.378, 7.631, 11.85], [6.655, 4.3, 14.913], [3.263, 0.778, 7.6], [5.918, 3.572, 9.175], [2.808, 4.535, 10.729], [3.914, 7.117, 8.646], [10.159, 9.804, 7.483], [5.916, 1.42, 11.374], [6.037, 6.415, 6.661], [4.265, 3.652, 8.627], [0.622, 3.791, 12.074], [5.98, 2.117, 9.916], [1.556, 3.586, 8.752], [4.732, 6.753, 11.608], [0.844, 1.93, 6.326], [7.196, 6.24, 7.819], [6.655, 10.052, 5.468], [10.175, 5.834, 5.34], [2.331, 2.0, 11.321], [8.603, 4.263, 12.346], [2.39, 1.992, 6.889], [0.844, 7.769, 11.081], [3.104, 0.71, 10.768], [7.415, 8.677, 5.863], [9.421, 1.714, 11.905], [9.618, 3.363, 9.975], [3.169, 0.912, 9.172], [9.21, 0.554, 7.995], [8.287, 7.394, 8.238], [2.208, 3.521, 11.865], [6.299, 2.237, 5.605], [8.869, 8.301, 5.218], [2.335, 8.354, 10.832], [10.222, 1.77, 7.526], [0.83, 5.715, 18.047], [7.197, 0.417, 11.494], [4.258, 7.084, 16.707], [7.6, 8.695, 7.505], [9.083, 0.591, 9.568], [2.43, 9.941, 7.129], [9.65, 3.284, 11.642], [6.442, 2.559, 19.033], [0.403, 8.548, 13.635], [4.279, 5.605, 17.563], [6.243, 9.022, 23.77], [7.942, 1.446, 19.658], [2.746, 0.637, 20.015], [2.745, 9.025, 23.772], [9.668, 7.88, 19.969], [6.2, 5.336, 20.093], [5.058, 3.848, 13.768], [9.436, 5.962, 15.303], [4.49, 6.62, 21.768], [9.759, 5.374, 20.095], [1.306, 8.543, 18.77], [4.488, 2.622, 23.344], [9.741, 6.584, 23.729], [0.992, 9.344, 21.959], [2.742, 3.77, 23.782], [4.732, 0.254, 17.842], [6.239, 1.329, 23.715], [5.113, 10.143, 14.678], [2.742, 10.459, 22.239], [0.984, 1.374, 21.759], [6.244, 10.46, 22.242], [4.488, 1.369, 21.759], [8.179, 0.212, 18.035], [9.743, 10.464, 22.245], [9.743, 9.027, 23.777], [6.298, 7.855, 19.968], [4.493, 9.342, 21.953], [7.992, 1.373, 21.763], [4.493, 7.876, 23.349], [4.676, 1.016, 15.931], [4.576, 1.451, 19.461], [0.989, 2.622, 23.349], [9.848, 4.263, 18.222], [6.236, 3.771, 23.772], [0.905, 6.825, 19.682], [4.751, 6.562, 19.642], [7.996, 6.673, 19.587], [7.994, 7.876, 23.35], [5.416, 7.137, 15.605], [6.24, 5.21, 22.248], [2.74, 5.211, 22.255], [2.56, 4.354, 18.002], [10.358, 8.909, 16.495], [0.992, 7.878, 23.354], [9.74, 1.331, 23.72], [6.625, 1.716, 16.147], [0.528, 0.504, 17.894], [2.804, 5.772, 19.962], [9.742, 5.214, 22.255], [7.995, 6.622, 21.767], [9.771, 9.291, 18.486], [9.491, 2.644, 19.393], [7.992, 9.08, 14.892], [7.992, 4.096, 21.962], [7.996, 9.345, 21.957], [3.927, 2.92, 18.313], [2.742, 6.583, 23.725], [6.235, 0.175, 20.108], [2.738, 1.329, 23.71], [0.991, 4.097, 21.967], [6.245, 6.58, 23.72], [9.562, 7.875, 14.962], [4.215, 2.913, 15.345], [4.487, 4.093, 21.957], [7.99, 2.624, 23.349], [9.739, 3.773, 23.781], [0.887, 1.458, 19.593], [1.351, 3.344, 19.221], [0.988, 6.625, 21.771], [4.838, 6.696, 9.944], [1.705, 2.441, 15.005], [8.043, 5.222, 18.139], [1.409, 3.712, 16.564], [1.918, 9.42, 16.842], [9.746, 0.148, 20.155], [6.58, 3.726, 17.133], [6.134, 8.469, 14.171], [8.657, 1.124, 16.055], [2.862, 3.565, 13.321], [9.506, 9.599, 11.641], [5.799, 2.462, 12.598], [6.343, 9.279, 18.4], [4.649, 7.956, 18.074], [8.807, 4.14, 14.653], [7.661, 6.122, 11.283], [8.712, 3.217, 16.781], [4.782, 5.391, 12.481], [2.605, 0.686, 15.789], [8.1, 8.088, 18.069]]}, "structure_after_r2SCAN": {"cell_angstrom": [10.5, 10.5, 29.0], "elements": "Si O O Si O O Si O O O O O O O O O O O Si Si O Si O O O O Si Si O O Si O O Si Si O Si O Si Si O O O O Si Si O O O O O O O Si Si O O O Si Si Si O O Si O O O Si O O O Si O O O O Hf O O O O Hf O O O O Hf O O O O O O Hf O Hf O O Hf O O O O Hf Hf Hf Hf Hf O Hf Hf Hf Hf O Hf Hf Hf O Hf O O O O Hf O Hf O O O O O O O O O O Hf O O Hf O Hf O O O Lu O O Yb O Yb Yb Yb O O O Lu O Lu Lu O O O O", "tags": "00100110100011011001000010011011101100100111100001101101110010010111010111121121111211222212122221221222112121112122112211122111221212221122211211111111111111111111", "positions_angstrom": [[9.808, 4.388, 6.014], [6.827, 3.411, 7.808], [9.095, 7.169, 12.546], [0.954, 9.727, 6.461], [6.502, 7.398, 5.466], [6.542, 4.648, 10.14], [2.945, 4.449, 9.09], [2.878, 5.903, 8.37], [8.445, 7.34, 9.8], [0.759, 0.532, 5.476], [5.803, 4.938, 6.017], [9.678, 7.114, 7.469], [2.899, 7.805, 15.894], [10.156, 2.326, 14.534], [9.866, 4.404, 7.629], [2.957, 8.285, 9.265], [2.196, 9.941, 11.134], [4.779, 7.23, 7.303], [6.358, 0.833, 6.45], [8.796, 0.407, 11.156], [8.28, 4.0, 5.62], [10.03, 7.358, 5.906], [0.396, 3.266, 5.521], [7.738, 0.859, 7.348], [6.168, 7.555, 12.001], [0.888, 8.255, 5.78], [6.811, 3.658, 6.211], [10.246, 8.22, 12.092], [4.602, 0.464, 11.356], [4.859, 0.7, 7.166], [10.508, 3.429, 8.672], [3.414, 7.667, 11.812], [6.834, 4.487, 14.723], [3.263, 0.778, 7.6], [5.92, 3.558, 9.177], [2.819, 4.575, 10.706], [3.914, 7.117, 8.646], [10.159, 9.804, 7.483], [5.932, 1.401, 11.362], [6.037, 6.415, 6.661], [4.265, 3.652, 8.627], [0.696, 3.747, 12.096], [5.991, 2.093, 9.897], [1.573, 3.59, 8.721], [4.779, 6.817, 11.554], [0.844, 1.93, 6.326], [7.196, 6.24, 7.819], [6.655, 10.052, 5.468], [10.175, 5.834, 5.34], [2.406, 2.017, 11.305], [8.681, 4.269, 12.298], [2.39, 1.992, 6.889], [0.864, 7.732, 10.978], [3.125, 0.692, 10.764], [7.415, 8.677, 5.863], [9.461, 1.682, 11.891], [9.681, 3.343, 9.986], [3.17, 0.895, 9.168], [9.21, 0.554, 7.995], [8.287, 7.394, 8.238], [2.289, 3.538, 11.842], [6.299, 2.237, 5.605], [8.869, 8.301, 5.218], [2.347, 8.365, 10.805], [10.222, 1.77, 7.526], [0.866, 5.798, 17.786], [7.214, 0.397, 11.509], [4.293, 7.279, 16.452], [7.6, 8.695, 7.505], [9.07, 0.616, 9.557], [2.43, 9.941, 7.129], [9.722, 3.248, 11.649], [6.505, 2.602, 18.727], [0.487, 8.563, 13.487], [4.292, 5.795, 17.28], [6.286, 9.11, 23.465], [7.99, 1.505, 19.381], [2.784, 0.736, 19.701], [2.788, 9.113, 23.467], [9.71, 7.951, 19.672], [6.215, 5.439, 19.803], [5.212, 3.952, 13.679], [9.568, 6.048, 15.224], [4.532, 6.707, 21.462], [9.803, 5.469, 19.826], [1.364, 8.642, 18.533], [4.531, 2.71, 23.039], [9.784, 6.671, 23.424], [1.034, 9.432, 21.653], [2.784, 3.858, 23.476], [4.838, 0.402, 17.544], [6.282, 1.417, 23.409], [5.232, 10.294, 14.369], [2.785, 10.547, 21.933], [1.027, 1.462, 21.454], [6.286, 10.548, 21.936], [4.53, 1.457, 21.453], [8.238, 0.278, 17.768], [9.786, 10.552, 21.939], [9.786, 9.115, 23.471], [6.339, 7.936, 19.635], [4.535, 9.43, 21.648], [8.035, 1.461, 21.457], [4.536, 7.964, 23.043], [4.835, 1.131, 15.672], [4.629, 1.56, 19.202], [1.032, 2.71, 23.044], [9.885, 4.342, 18.039], [6.279, 3.858, 23.466], [0.95, 6.918, 19.401], [4.784, 6.677, 19.36], [8.029, 6.761, 19.291], [8.037, 7.964, 23.044], [5.536, 7.396, 15.44], [6.283, 5.298, 21.942], [2.783, 5.299, 21.949], [2.611, 4.487, 17.694], [10.504, 9.022, 16.285], [1.035, 7.966, 23.048], [9.782, 1.419, 23.414], [6.795, 1.792, 15.839], [0.562, 0.632, 17.604], [2.839, 5.856, 19.684], [9.784, 5.301, 21.95], [8.038, 6.71, 21.461], [9.826, 9.37, 18.226], [9.512, 2.731, 19.21], [8.142, 9.204, 14.743], [8.035, 4.184, 21.656], [8.039, 9.432, 21.651], [3.962, 3.123, 18.252], [2.785, 6.671, 23.42], [6.286, 0.245, 19.82], [2.78, 1.416, 23.404], [1.034, 4.185, 21.661], [6.288, 6.668, 23.414], [9.673, 7.948, 14.866], [4.503, 3.135, 15.342], [4.53, 4.181, 21.651], [8.033, 2.712, 23.043], [9.782, 3.861, 23.476], [0.917, 1.567, 19.311], [1.305, 3.428, 18.793], [1.03, 6.712, 21.466], [4.858, 6.695, 9.906], [1.776, 2.502, 14.793], [8.06, 5.29, 17.899], [1.61, 3.898, 16.174], [2.072, 9.592, 16.692], [9.802, 0.226, 19.862], [6.657, 3.781, 16.895], [6.292, 8.668, 13.917], [8.798, 1.148, 15.805], [3.025, 3.606, 13.254], [9.519, 9.563, 11.536], [5.837, 2.485, 12.546], [6.393, 9.364, 18.102], [4.596, 8.149, 17.845], [8.958, 4.239, 14.585], [7.687, 6.093, 11.272], [8.813, 3.272, 16.58], [4.882, 5.464, 12.42], [2.772, 0.841, 15.591], [8.159, 8.175, 17.774]]}, "run_times": ["melt and quench of 2 cells with the learned potential PET-MAD, 64 runs (164 atoms): 2,031 to 5,452 s each on 4 vCPUs (AMD EPYC, Intel Xeon).", "r²SCAN relaxation in VASP, 128 runs (164 atoms): 2,058 to 8,592 s each on 16 vCPUs (AMD EPYC, Intel Xeon).", "HSE06 single point in VASP, 4 runs (164 atoms): 1,301 to 2,022 s each on 16 vCPUs (AMD EPYC, Intel Xeon)."]}